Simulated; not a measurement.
{"formula": "La2Ni7P4", "space_group": "Pmn2_1", "property": "electric field gradients and quadrupole couplings", "method": {"name": "r²SCAN", "program": "our DFT code", "known_error": "In our tests on 74 crystals, 83 quadrupole couplings of various elements lay typically 10% from the measured ones, and within 25% four times in five, though small ones can be far off."}, "notes": ["The gradients are for atoms at rest. Vzz is the tensor's principal value of largest size. A coupling is the size of eQVzz/h, for the isotope's tabulated quadrupole moment Q (Stone, IAEA, INDC(NDS)-0833, 2021). A site's number counts its element's sites in the structure's order."], "caution": "Some of these results are doubtful; see the notes after them.", "structure": {"cell": {"a": 3.73, "b": 9.28, "c": 10.845}, "sites": [["La", "2a", 0, 0.0794, 0], ["La", "2a", 0, 0.4246, 0.1973], ["Ni", "2a", 0, 0.0721, 0.6927], ["Ni", "2a", 0, 0.0839, 0.3109], ["Ni", "2a", 0, 0.3183, 0.77], ["Ni", "2a", 0, 0.4103, 0.5102], ["Ni", "2a", 0, 0.6502, 0.4221], ["Ni", "2a", 0, 0.7318, 0.8916], ["Ni", "2a", 0, 0.7488, 0.1125], ["P", "2a", 0, 0.1773, 0.5042], ["P", "2a", 0, 0.4869, 0.9161], ["P", "2a", 0, 0.8352, 0.7101], ["P", "2a", 0, 0.8363, 0.2952]], "relaxed_in": "r²SCAN", "starting_structure": "a guess, made by putting other elements into another crystal's structure, and relaxing or resizing it with learned potentials"}, "values": {"sites": {"La1": {"Vzz_1e21_V_per_m2": -5.72, "asymmetry": 0.79, "Vzz_axis": "at 38° to its shortest bond (to P)", "isotope": "139La", "quadrupole_coupling_size_MHz": 28.5, "highest_NQR_line_MHz": 5.7}, "La2": {"Vzz_1e21_V_per_m2": -7.88, "asymmetry": 0.27, "Vzz_axis": "towards a neighbouring Ni", "isotope": "139La", "quadrupole_coupling_size_MHz": 39.2, "highest_NQR_line_MHz": 8.34}, "Ni1": {"Vzz_1e21_V_per_m2": 1.29, "asymmetry": 0.26, "isotope": "61Ni", "quadrupole_coupling_size_MHz": 5.07, "highest_NQR_line_MHz": 2.56}, "Ni2": {"Vzz_1e21_V_per_m2": -2.36, "asymmetry": 0.61, "isotope": "61Ni", "quadrupole_coupling_size_MHz": 9.25, "highest_NQR_line_MHz": 4.9}, "Ni3": {"Vzz_1e21_V_per_m2": 0.66, "asymmetry": 0.25, "isotope": "61Ni", "quadrupole_coupling_size_MHz": 2.6, "highest_NQR_line_MHz": 1.31}, "Ni4": {"Vzz_1e21_V_per_m2": -1.96, "asymmetry": 0.65, "isotope": "61Ni", "quadrupole_coupling_size_MHz": 7.7, "highest_NQR_line_MHz": 4.11}, "Ni5": {"Vzz_1e21_V_per_m2": -0.88, "asymmetry": 0.68, "isotope": "61Ni", "quadrupole_coupling_size_MHz": 3.44, "highest_NQR_line_MHz": 1.85}, "Ni6": {"Vzz_1e21_V_per_m2": 0.76, "asymmetry": 0.02, "isotope": "61Ni", "quadrupole_coupling_size_MHz": 2.99, "highest_NQR_line_MHz": 1.5}, "Ni7": {"Vzz_1e21_V_per_m2": 1.24, "asymmetry": 0.41, "isotope": "61Ni", "quadrupole_coupling_size_MHz": 4.85, "highest_NQR_line_MHz": 2.49}, "P1": {"Vzz_1e21_V_per_m2": -2.17, "asymmetry": 0.18}, "P2": {"Vzz_1e21_V_per_m2": -0.5, "asymmetry": 0.04}, "P3": {"Vzz_1e21_V_per_m2": -1.1, "asymmetry": 0.89}, "P4": {"Vzz_1e21_V_per_m2": -2.57, "asymmetry": 0.38}}}, "ground_state": {"method": "r²SCAN", "program": "our DFT code", "energy_above_hull_meV_per_atom": 8, "magnetic_order": "none"}, "notes_on_the_results": {"notes": ["The gradient at Ni1, Ni2, Ni3, Ni4, Ni5, Ni6 and Ni7 is less sure than the known error says. In our repeats of gradients over 0.3 × 10²¹ V/m² that passed our other checks, our DFT code's and VASP's sizes differed by over a quarter at 17 of 48 sites of Ni and 12 of 44 of Ir, against 4% of all others.", "At Ni1, Ni2, Ni3, Ni4, Ni5, Ni6, Ni7, P1, P2, P3 and P4, a coarser mesh of k-points may change the gradient by up to a quarter, or by 0.04 × 10²¹ V/m² where it is small.", "Where the asymmetry is near 1, Vzz's sign and axis say little."]}, "run_times": {"this_property": ["Our DFT code, r²SCAN single point with electric field gradients, 2 runs (26 atoms): 29 s (144 k-points) and 2.1 min (280 k-points) on 16 vCPUs."]}}